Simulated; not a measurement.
{"formula": "In15SnBi4", "space_group": "P4/mmm", "property": "electric field gradients and quadrupole couplings", "method": {"name": "r²SCAN+rVV10", "program": "dft", "known_error": "In our tests on 74 crystals, 83 quadrupole couplings of various elements lay typically 10% from the measured ones, and within 25% four times in five, though small ones can be far off."}, "notes": ["The gradients are for atoms at rest. Vzz is the tensor's principal value of largest size. A coupling is the size of eQVzz/h, for the isotope's tabulated quadrupole moment Q (Stone, IAEA, INDC(NDS)-0833, 2021, and for Bi arXiv:2503.19488). A site's number counts its element's sites in the structure's order. The gradients are calculated with harder PAW data than usual, which can change the gradients at elements other than Bi by about a tenth.", "Spin–orbit coupling is left out, which can move the gradients at and beside In, Sn and Bi. In our tests it moved some heavy elements' by next to nothing, and Bi's in Bi₂Se₃ by over half."], "caution": "Some of these results are doubtful; see the notes after them.", "structure": {"cell": {"a": 5.031, "c": 21.545}, "sites": [["In", "1a", 0, 0, 0], ["In", "2e", 0, 0.5, 0.5], ["In", "2g", 0, 0, 0.1983], ["In", "2g", 0, 0, 0.3993], ["In", "4i", 0, 0.5, 0.0959], ["In", "4i", 0, 0.5, 0.2978], ["Sn", "1c", 0.5, 0.5, 0], ["Bi", "2h", 0.5, 0.5, 0.1952], ["Bi", "2h", 0.5, 0.5, 0.3984]], "relaxed_in": "r²SCAN+rVV10", "starting_structure": "a calculated one from the Alexandria database"}, "values": {"sites": {"In1": {"Vzz_1e21_V_per_m2": -2.92, "asymmetry": 0.0, "isotope": "115In", "quadrupole_coupling_size_MHz": 54.6, "highest_NQR_line_MHz": 9.09}, "In2": {"Vzz_1e21_V_per_m2": -2.71, "asymmetry": 0.5, "isotope": "115In", "quadrupole_coupling_size_MHz": 50.6, "highest_NQR_line_MHz": 8.26}, "In3": {"Vzz_1e21_V_per_m2": -4.3, "asymmetry": 0.0, "isotope": "115In", "quadrupole_coupling_size_MHz": 80.3, "highest_NQR_line_MHz": 13.4}, "In4": {"Vzz_1e21_V_per_m2": -3.61, "asymmetry": 0.0, "isotope": "115In", "quadrupole_coupling_size_MHz": 67.5, "highest_NQR_line_MHz": 11.2}, "In5": {"Vzz_1e21_V_per_m2": 3.21, "asymmetry": 0.94, "isotope": "115In", "quadrupole_coupling_size_MHz": 59.9, "highest_NQR_line_MHz": 9.24}, "In6": {"Vzz_1e21_V_per_m2": -2.74, "asymmetry": 0.48, "isotope": "115In", "quadrupole_coupling_size_MHz": 51.1, "highest_NQR_line_MHz": 8.35}, "Sn": {"Vzz_1e21_V_per_m2": -3.37, "asymmetry": 0.0}, "Bi1": {"Vzz_1e21_V_per_m2": -11.1, "asymmetry": 0.0, "Vzz_axis": "along c", "isotope": "209Bi", "quadrupole_coupling_size_MHz": 113, "highest_NQR_line_MHz": 18.9}, "Bi2": {"Vzz_1e21_V_per_m2": -12.8, "asymmetry": 0.0, "Vzz_axis": "along c", "isotope": "209Bi", "quadrupole_coupling_size_MHz": 131, "highest_NQR_line_MHz": 21.8}}}, "ground_state": {"method": "r²SCAN+rVV10", "program": "dft", "energy_above_hull_meV_per_atom": 54, "magnetic_order": "none"}, "notes_on_the_results": {"notes": ["At Bi2, a coarser mesh of k-points changes the gradient by 13%.", "By Löwdin's projections, Bi1's p orbital along the axis of Vzz holds 1.03 electrons, and the two across it 0.99 each on average; Bi2's p orbital along the axis of Vzz holds 1.04 electrons, and the two across it 0.99 each on average. These counts move charge from anions to cations, so they compare only between sites with like neighbours, and to about 0.03 electron. In our tests an imbalance of under 0.2 electron followed the gradient poorly.", "At In1, In2, In3, In4, In5, In6 and Sn, a coarser mesh of k-points may change the gradient by up to a quarter, or by 0.04 × 10²¹ V/m² where it is small.", "Where the asymmetry is near 1, Vzz's sign and axis say little."]}, "run_times": {"this_property": ["r²SCAN+rVV10 single point with electric field gradients, 2 runs (20 atoms, 800 eV cutoff): 65 s (196 k-points) and 2.6 min (324 k-points) on 16 vCPUs (Intel Xeon).", "r²SCAN+rVV10 single point (20 atoms, 392 k-points): 59 s on 16 vCPUs (Intel Xeon).", "Together these used 75 vCPU-minutes."]}}